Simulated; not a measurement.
{"formula": "K2TlNp2O7", "space_group": "Cc", "property": "magnetic ground state among collinear orders", "method": {"name": "r²SCAN", "program": "dft", "known_error": "On compounds of Ce, Yb and the actinides in our tests, it told rightly whether a magnet has a net moment or is an antiferromagnet in 29 of 41, and gave moments to 30 of 43 that have no magnetic order."}, "notes": ["The moments are spins alone, and a site's is that within a sphere whose radius is about 0.4 of its atom's shortest bond.", "A label such as Np2 counts that element's sites, in the structure's order.", "A partly filled 5f shell has several states in r²SCAN, and a calculation can end in one that is up to 0.1 eV per atom above the lowest, with another gap and another ranking of the magnetic orders. An order of the 5f electrons can distort a crystal far more here than it really does: in our tests it strained a cubic one by 3.5%.", "The moments on neptunium are the spins alone, without the orbital moment, which opposes the spin and is usually as large or larger. The real moments on neptunium, and their order, may be quite different, or they may vanish."], "caution": "Some of these results are doubtful; see the notes after them.", "structure": {"cell": {"a": 6.111, "b": 21.807, "c": 6.115, "beta": 90.02}, "sites": [["K", "4a", 0, 0.0604, 0], ["K", "4a", 0.001, 0.4398, 0.9991], ["Tl", "4a", 0, 0.2501, 0.9993], ["Np", "4a", 0.0005, 0.1504, 0.4996], ["Np", "4a", 0.0004, 0.3474, 0.4996], ["O", "4a", 0.0026, 0.0609, 0.5012], ["O", "4a", 0.0037, 0.4348, 0.5024], ["O", "4a", 0.2394, 0.1512, 0.2611], ["O", "4a", 0.2411, 0.1515, 0.7397], ["O", "4a", 0.2603, 0.3492, 0.76], ["O", "4a", 0.2614, 0.3489, 0.2379], ["O", "4a", 0.4976, 0.2452, 0.9972]], "relaxed_in": "r²SCAN", "starting_structure": "a calculated one from the Alexandria database"}, "values": {"magnetic_order": "antiferromagnetic", "kind_of_order_is_decided_in_this_method": true, "net_moment_μB_per_formula_unit": 0.0, "site_moments_μB": {"Np2": [1.61, -1.61], "Np1": [1.04, -1.04], "O7": [0.04, -0.04], "O2": [0.1, -0.1], "O1": [0.07, -0.07], "O4": [0.05, -0.05], "O5": [0.05, -0.05], "O3": [0.05, -0.05], "O6": [0.05, -0.05]}, "list_of_orders": [{"order": "spins opposed in all of the Np1–Np2 pairs at 4.30 Å, none at 4.32 Å and none of the Np1–Np1 pairs at 7.24 Å", "energy_meV_per_magnetic_atom": -7.2}, {"order": "the ground state's order (spins opposed in all of the Np1–Np2 pairs at 4.30 Å, none at 4.32 Å and all of the Np1–Np1 pairs at 7.24 Å)", "energy_meV_per_magnetic_atom": -7.2}, {"order": "spins opposed in all of the Np1–Np2 pairs at 4.30 Å, half at 4.32 Å and half of the Np1–Np1 pairs at 7.24 Å", "energy_meV_per_magnetic_atom": -5.5}, {"order": "spins opposed in all of the Np1–Np2 pairs at 4.30 Å, all at 4.32 Å and none of the Np1–Np1 pairs at 7.24 Å", "energy_meV_per_magnetic_atom": -2.6}, {"order": "parallel spins", "energy_meV_per_magnetic_atom": 0}]}, "ground_state": {"method": "r²SCAN", "program": "dft", "energy_above_hull_meV_per_atom": null}, "notes_on_the_results": {"notes": ["By their coarse meshes of k-points, the list's energies can be several meV off.", "The crystal's structure is within 0.1 Å of space group Cmcm.", "The crystal's relaxation began in space group I4/mmm with 12 atoms in the primitive cell, and didn't keep that symmetry.", "Spins are opposed in all of the Np1–Np2 pairs at 4.30 Å and in none at 4.32 Å. The spins form alternating (010) layers, 4.3 to 6.6 Å apart. In the usual tetragonal axes of the undistorted crystal, they are (001) layers. The pairs that O bridges at over 140° are Np–O–Np at 4.30 Å (179°), all opposed; and Np–O–Np at 4.32 Å (179 to 180°), all parallel.", "This is the lowest state found from 15 collinear starts. The list's distances and energies, per Np, are from rougher runs with fewer k-points, on the structure relaxed from parallel spins. With the two compared states relaxed and with the full k-points, this state lies 7.3 meV per Np below parallel spins. The list leaves out further states, from −2.6 up.", "r²SCAN puts the filled 5f levels of neptunium too high and the empty ones too low, so the real gap may be much wider than r²SCAN's, as it was by 1.5 to 2 eV in our tests of three dioxides. The ground state leaves out spin–orbit coupling, which may narrow or close its gap.", "The f electrons can settle in several states here, and a plain start needn't reach the lowest. So after a first relaxation and search of the magnetic orders, the DFT code searched for it, on coarse settings and with no symmetry imposed. The r²SCAN structure and order were then found again, starting from that search's orbitals. A lower state may still exist, as in a larger cell. The starts and orders that this record tells of are the second search's. Each search of the orbitals was also tried with a negligible U, of 10⁻⁶ eV, which can change where it ends. The crystal isn't compared with competing phases, since their orbitals weren't searched in that way. The ground state wasn't run with spin–orbit coupling, since such a run can't be started from chosen orbitals here."]}}